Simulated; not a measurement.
{"formula": "Tl2InNpS4", "space_group": "P2/m", "property": "relaxed structure and formation energy", "method": {"name": "r²SCAN+rVV10", "program": "dft", "known_error": "On compounds of Pa to Cm in our tests, with or without rVV10, it missed over 50 measured formation enthalpies by 0.07 to 0.08 eV per atom and 147 volumes by 2.2% on average."}, "notes": ["A learned potential took the relaxation's first steps, and DFT finished it. No distortion of lower symmetry was looked for, except any that an order of spins or orbitals brings, so the crystal may be unstable against one.", "The values with spin–orbit coupling rest on a further run, with no atom moved and the spins started along c. All the others leave it out. With Pa to Cm we haven't tested the coupling's effect on the formation energy against measurement, and it can differ much between functionals and between programs.", "The hull is built from a list of measured and predicted phases of these elements, in the same method. Most of those were relaxed by a learned potential and then loosely by DFT, which in a few left the potential's cell as it was.", "In our tests the cohesive energies of Th to Cm missed by up to 1 eV per atom.", "Without spin–orbit coupling, which lowers free atoms of Tl, Pb, Bi and Po, the cohesive energy is too high.", "The states at the Fermi level are averaged over about 0.1 eV.", "A label such as Tl1 counts that element's sites, in the structure's order.", "The formation energy is relative to hcp Tl, fcc In, α-Np and orthorhombic S₈.", "Our list of phases has no other structure of this formula, so none was compared.", "A partly filled 5f shell has several states in r²SCAN, and a calculation can end in one that is up to 0.1 eV per atom above the lowest, with another gap and another ranking of the magnetic orders.", "The moments on neptunium are the spins alone, without the orbital moment, which opposes the spin and is usually as large or larger. The real moments on neptunium, and their order, may be quite different, or they may vanish.", "Neptunium has no stable isotope, so this crystal is radioactive.", "r²SCAN+rVV10 can give a metal moments that are too large, or that the real one lacks, and can choose the wrong order."], "caution": "Some of these results are doubtful; see the notes after them.", "structure": {"cell": {"a": 6.995, "b": 3.953, "c": 7.768, "beta": 107.34}, "sites": [["Tl", "1a", 0, 0, 0], ["Tl", "1e", 0.5, 0.5, 0], ["In", "1f", 0, 0.5, 0.5], ["Np", "1g", 0.5, 0, 0.5], ["S", "2m", 0.2181, 0, 0.6944], ["S", "2n", 0.2574, 0.5, 0.2971]], "relaxed_in": "r²SCAN+rVV10", "before_relaxation": {"source": "a calculated one from the Alexandria database", "space_group": "P2/m", "cell": {"a": 7.079, "b": 3.981, "c": 7.821, "beta": 107.22}, "sites": [["Tl", "1a", 0, 0, 0], ["Tl", "1e", 0.5, 0.5, 0], ["In", "1f", 0, 0.5, 0.5], ["Np", "1g", 0.5, 0, 0.5], ["S", "2m", 0.2281, 0, 0.6923], ["S", "2n", 0.2716, 0.5, 0.3028]]}}, "values": {"formation_energy_eV_per_atom": -1.054, "energy_above_hull_meV_per_atom": 52, "cohesive_energy_eV_per_atom": 4.13, "band_gap_eV": 0.0, "states_at_fermi_level_per_eV_per_atom": 0.12, "unenhanced_sommerfeld_coefficient_mJ_per_K2_per_mol_of_atoms": 0.28, "density_g_per_cm3": 7.2, "volume_Å3_per_atom": 25.63, "magnetic_order": "antiferromagnetic", "kind_of_order_is_decided_in_this_method": false, "net_moment_μB_per_formula_unit": 0.0, "formation_energy_with_spin_orbit_eV_per_atom": -0.985, "band_gap_with_spin_orbit_eV": 0.0, "states_at_fermi_level_with_spin_orbit_per_eV_per_atom": 0.23, "dimensions_of_bonding": 3, "is_polar": false, "nearest_neighbours_Å": {"In–S": 2.67, "Np–S": 2.77, "Tl–S": 3.16}, "neighbours": {"Tl1": "6 S (4 at 3.16 and 2 at 3.18 Å) [TlS₆ octahedron, angles 76 to 104°]", "Tl2": "6 S (2 at 3.25 and 4 at 3.26 Å) [TlS₆ octahedron, angles 75 to 105°]", "In": "6 S (4 at 2.67 and 2 at 2.72 Å) [InS₆ octahedron, angles 85 to 95°]", "Np": "6 S (4 at 2.77 and 2 at 2.82 Å) [NpS₆ octahedron, angles 84 to 96°]", "S1": "2 In at 2.67 Å, 1 Np at 2.82 Å and 3 Tl (1 at 3.18 and 2 at 3.26 Å)", "S2": "1 In at 2.72 Å, 2 Np at 2.77 Å and 3 Tl (2 at 3.16 and 1 at 3.25 Å)"}, "shortest_distances_of_other_pairs_Å": {"Tl–Tl": 3.95, "In–In": 3.95, "Np–Np": 3.95}, "lowest_mixture_of_other_formulas": [{"formula": "Tl3InS3", "space_group": "P2_1/m", "share_of_atoms": 0.438, "formation_energy_eV_per_atom": -0.595, "structure_is_by_analogy": true}, {"formula": "Np2S3", "space_group": "Pnma", "share_of_atoms": 0.312, "formation_energy_eV_per_atom": -2.137, "structure_is_from": "the Materials Project"}, {"formula": "TlInS2", "space_group": "P6_3/mmc", "share_of_atoms": 0.25, "formation_energy_eV_per_atom": -0.714, "structure_is_from": "the Materials Project"}], "energy_above_that_mixture_meV_per_atom": 52}, "notes_on_the_results": {"notes": ["Through its 6 S, Tl1 shares edges with 6 Tl, 4 In and 2 Np, and corners with 6 Np. Through its 6 S, Tl2 shares edges with 6 Tl, 2 In and 4 Np, and corners with 6 In. Through its 6 S, In shares edges with 6 Tl, 2 In and 4 Np, and corners with 6 Tl. Through its 6 S, Np shares edges with 6 Tl, 4 In and 2 Np, and corners with 6 Tl.", "The magnetic order is undecided, since the lowest states are too close to rank with confidence.", "It has no gap, as the valence and conduction bands overlap, by at least 0.65 eV. r²SCAN puts the filled 5f levels of neptunium too high and the empty ones too low, which can close a gap.", "With spin–orbit coupling it has no gap, as the valence and conduction bands overlap by at least 0.52 eV. Without it there is none, as they overlap by at least 0.65 eV. The two overlaps come from different k-points, so a change in them needn't all be the coupling's."]}, "run_times": {"relaxation_and_ground_state": ["The learned potential PET-OMat, first guess at the structure, which DFT may not use (8 atoms): 12 s on 4 vCPUs (AMD EPYC).", "r²SCAN+rVV10 single point (8 atoms, 50 k-points, spin-polarised): 59 s on 4 vCPUs (Intel Xeon).", "r²SCAN+rVV10 single point, 13 runs (spin-polarised, light settings): from 10 s (8 atoms, 210 k-points) to 96 s (32 atoms, 60 k-points) on 16 vCPUs, summing to 6.9 min.", "r²SCAN+rVV10 relaxation, 7 runs (spin-polarised): from 80 s (8 atoms, 200 k-points, 7 steps) to 41 min (32 atoms, 48 k-points, 7 steps) on 16 vCPUs, summing to 73 min.", "r²SCAN+rVV10 single point with band energies, 3 runs (16 atoms, 252 k-points, spin-polarised): from 80 s (bands at 178 k-points) to 5.3 min (bands at 37 k-points) on 16 vCPUs, summing to 9.1 min.", "r²SCAN+rVV10 single point with density of states (16 atoms, 70 k-points, 560-point k-mesh for the density of states, spin-polarised): 2.1 min on 16 vCPUs (Intel Xeon).", "r²SCAN+rVV10+SOC single point with density of states (16 atoms, 70 k-points, 560-point k-mesh for the density of states): 19 min on 16 vCPUs (Intel Xeon).", "r²SCAN+rVV10+SOC single point with band energies (16 atoms, 70 k-points, bands at 13 k-points): 4.8 min on 16 vCPUs (AMD EPYC).", "Together these used 31 vCPU-hours."]}}